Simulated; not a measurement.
{"formula": "LaAl(BO3)2", "space_group": "R-3", "property": "spin–orbit splittings at the band edges", "method": {"name": "r²SCAN with spin–orbit coupling", "program": "dft", "known_error": "In our tests on 11 semiconductors with no atom heavier than tellurium, r²SCAN's split-off energies were typically 5% under the measured ones (in Carrier and Wei, arXiv:cond-mat/0403409), while its gaps are usually too narrow, and its spin splittings have had only one test against measurement (Sakano et al., arXiv:1205.3005)."}, "notes": ["The bands, and so the gap, were made self-consistent with spin–orbit coupling, with no atom moved.", "The crystal has an inversion, which with time reversal keeps every level twofold, so no band's spins are split.", "Coordinates of k are in the reciprocal axes of the conventional cell.", "The remaining notes are on the crystal's structure and ground state.", "The gap in r²SCAN is typically 20 to 30% too narrow, by our tests."], "structure": {"cell": {"a": 4.804, "c": 15.83}, "sites": [["La", "3a", 0, 0, 0], ["Al", "3b", 0, 0, 0.5], ["B", "6c", 0, 0, 0.2341], ["O", "18f", 0.0205, 0.4199, 0.9046]], "relaxed_in": "r²SCAN", "starting_structure": "a calculated one from the Alexandria database"}, "values": {"r²SCAN_gap_without_the_coupling_eV": 5.24, "r²SCAN_gap_with_the_coupling_eV": 5.23, "valence_top_at": "near k = (0, 0.25, 0.5)", "conduction_bottom_at": "zone-boundary point k = (0, 0, 1.5)", "valence_spin_splitting_meV": 0, "valence_spin_splitting_coefficient_α_eV_Å": 0, "conduction_spin_splitting_meV": 0, "conduction_spin_splitting_coefficient_α_eV_Å": 0}, "ground_state": {"method": "r²SCAN", "program": "dft", "energy_above_hull_meV_per_atom": 10, "magnetic_order": "none"}, "notes_on_the_results": {"notes": ["Without the coupling, neither edge is a threefold level that lies clear of the other bands, so no split-off energy is given."]}, "run_times": {"this_property": ["r²SCAN+SOC single point with band energies (10 atoms, 98 k-points, with a search for the band edges over many further k-points): 6 s on 16 vCPUs (AMD EPYC)."]}}